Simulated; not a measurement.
{"formula": "Nb3Br8", "space_group": "R-3m", "property": "the electronic and static permittivities, Born charges and optical vibrations at Γ", "method": {"name": "the dielectric response, starting from the crystal as relaxed in revPBE+D3", "program": "our DFT code", "as_run": ["Our DFT code calculated the response to a field and the vibrations at Γ by perturbation theory in revPBE+D3, for the relaxed crystal. The k-mesh may be coarse for the vibrations. It wasn't refined further, since a small error in their forces would change the static permittivity by under 4%."], "in_general": "Perturbation theory gives the electronic permittivity and, except in most magnets, the Born charges. Where it can't take the ground state's functional, another stands in. Harmonic vibrations give the ions' part. Against measurements, r²SCAN's electronic permittivity was typically 5% off (HSE06's 2%), at worst 31% high or 66% low, and the top frequency 3%. Across 120 crystals, r²SCAN's static permittivity was typically 4% off below 20, and 21% above. Our DFT code gives the electrons' response and force constants. A repeat uses VASP. Our own scripts take slopes where runs give only forces or Berry phases, impose symmetry and sum rules, find the modes, and apply Gonze and Lee's formulas.", "caveats": ["In our tests r²SCAN's ε∞ was 7% above measurement in GaAs, but 29% in Cu₂O, whose band edge has d states."]}, "notes": ["Our DFT code calculated the response to a field and the vibrations at Γ by perturbation theory in revPBE+D3, for the relaxed crystal. The k-mesh may be coarse for the vibrations. It wasn't refined further, since a small error in their forces would change the static permittivity by under 4%."], "caution": "Some of these results are doubtful; see the notes after them.", "structure": {"cell": {"a": 7.03, "c": 37.907}, "sites": [["Nb", "18h", 0.1355, 0.8645, 0.4156], ["Br", "6c", 0, 0, 0.2136], ["Br", "6c", 0, 0, 0.3636], ["Br", "18h", 0.1627, 0.8373, 0.9558], ["Br", "18h", 0.1677, 0.8323, 0.5384]], "relaxed_in": "revPBE+D3", "starting_structure": "a measured one from the Crystallography Open Database"}, "values": {"electronic_permittivity": null, "static_permittivity": null, "refractive_index": null, "birefringence": null, "lowest_optical_vibration_at_Γ_in_cm⁻¹": null, "highest_vibration_at_Γ_without_the_longitudinal_shift_in_cm⁻¹": null, "highest_vibration_at_Γ_with_the_longitudinal_shift_in_cm⁻¹": null}, "notes_on_the_results": {"notes": ["This tool's values are printed only as calculated, and are too unsure to count as results. In revPBE+D3 the gap is only 0.06 eV, which is under the limit that we set for relying on the response to a field.", "Electronic permittivity ε∞, with the ions held: 8.86 in the plane of a and b and 30.39 along c, with a mean of 16.03. Well below the gap and above the vibrations, the mean gives a refractive index of 4.004, and the birefringence is 2.537, with the higher index for a field along c. In revPBE+D3, whose gaps are usually too narrow, the least direct gap is only 0.06 eV, so the index and the figures that follow from it may be too large. In our tests r²SCAN's ε∞ was 7% above measurement in GaAs, but 29% in Cu₂O, whose band edge has d states.", "Born charges in e, as means over directions: Nb +1.95 (principal values −0.19, +1.72 and +4.31), Br1 −0.84 (principal values −1.24, −1.24 and −0.04), Br2 −0.02, Br3 −1.39 (principal values −2.46, −1.34 and −0.37), Br4 −0.27 (principal values −0.63, −0.62 and +0.44).", "Static permittivity, with the ions free and the cell held: 10.9 in the plane of a and b and 31.8 along c, with a mean of 17.8. Of the 1.80 that the ions add to the mean, 0.87 comes from the vibration at 204 cm⁻¹ (kinetic energy 62% Nb and 38% Br), 0.17 from that at 185 cm⁻¹ (97% Br) and 0.15 from that at 276 cm⁻¹ (78% Nb and 22% Br). The polar vibrations' mean frequency, weighted by what each adds and taken over inverse squares, is 182 cm⁻¹. That leaves out those under 97 cm⁻¹, which together add only 0.07.", "Optical vibrations at Γ, without the longitudinal shift, run from 25 to 309 cm⁻¹, and number 63. The lowest one's kinetic energy is 67% Br and 33% Nb, and the highest one's 59% Nb and 41% Br. With the field that a long polar wave brings, the polar vibrations reach 301 cm⁻¹ at most, so the highest frequency is still the 309 of one that isn't polar."], "on_the_method": {"caveats": ["This tool's values are printed only as calculated, and are too unsure to count as results.", "In revPBE+D3, whose gaps are usually too narrow, the least direct gap is only 0.06 eV, so the index and the figures that follow from it may be too large."]}}, "run_times": {"this_calculation": ["Our DFT code, revPBE+D3 DFPT Γ-point phonons, permittivity and Born charges with their ground state (22 atoms, 81 k-points, 432-point k-mesh for the density and further k-points of its own for the field's response): 8.6 min on 16 vCPUs (AMD EPYC)."]}}